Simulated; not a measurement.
{"formula": "Au8InGa2", "space_group": "C2/m", "property": "orbital make-up of the electronic states", "method": {"name": "r²SCAN, with Löwdin's projections of the states", "program": "our DFT code", "known_error": "In our tests on 61 crystals, our DFT code and VASP agreed within 0.05 eV on a centre and 1 point on a share nine times in ten, but another choice of orbitals often changes a share by 10 to 60% of itself, and typically moves a centre by 0.1 eV, or by 0.3 for an early metal's d and 0.7 for a metal's p."}, "notes": ["Our DFT code projects the states on free atoms' orbitals, made orthogonal by Löwdin's method, and our own script averages over energy, so counts and shares are approximate.", "A shell's centre is the mean energy of the middle 80% of its filled states, over all its element's atoms, and its marks are the means around their 10% and 90% points. Its count includes its share of the bonds, so a formally empty shell has one too.", "Energies are from the Fermi level, and states are counted down to −12 eV, or −17 for In 5s, In 5p, Ga 4s and Ga 4p. A shell may have gaps between its marks, so its centre is a mean and needn't be a level. Weight in a distant band can pull a mark far out, and the centre too.", "Densities of states are of both spins, and are converged to about 5%, except beside narrow peaks and in dips. Those at the Fermi level are averaged over about 0.1 eV, so beside a steep edge they take in its tail.", "The rest of the states lies in shells that aren't named, such as most elements' outer s, or in no orbital, as between the atoms. Most metals' empty p shells aren't projected on, so their neighbours' counts and shares take in part of that weight.", "These states are calculated without spin–orbit coupling, which would split Au 5d and In 5p."], "values": {"filled_shells": {"Au 5d": {"electrons_per_atom": 9.7, "centre_eV": -4.82, "lower_mark_eV": -6.5, "upper_mark_eV": -3.1}, "In 5s": {"electrons_per_atom": 1.4, "centre_eV": -5.88, "lower_mark_eV": -8.6, "upper_mark_eV": -1.1}, "In 5p": {"electrons_per_atom": 2.3, "centre_eV": -3.95, "lower_mark_eV": -7.4, "upper_mark_eV": -0.6}, "Ga 4s": {"electrons_per_atom": 1.4, "centre_eV": -6.94, "lower_mark_eV": -9.9, "upper_mark_eV": -1.3}, "Ga 4p": {"electrons_per_atom": 2.4, "centre_eV": -4.33, "lower_mark_eV": -7.8, "upper_mark_eV": -0.7}}, "states_at_the_fermi_level_per_eV_per_atom": 0.23, "mean_states_per_eV_per_atom_in_ranges_from_the_fermi_level": {"−1.5 to 0 eV": 0.28, "−0.3 to 0 eV": 0.25, "0 to 0.3 eV": 0.23, "0 to 1.5 eV": 0.3}, "shares_at_the_fermi_level_percent": {"Au 5d": 23, "Ga 4p": 22, "In 5p": 13, "Ga 4s": 7, "In 5s": 4, "the rest": 31}, "states_at_the_fermi_level_per_eV_per_atom_of_its_element": {"Au 5d": 0.072, "In 5s": 0.1, "In 5p": 0.34, "Ga 4s": 0.094, "Ga 4p": 0.28}}, "structure": {"cell": {"a": 16.231, "b": 3.743, "c": 6.788, "beta": 104.65}, "sites": [["Au", "4i", 0.0808, 0, 0.4249], ["Au", "4i", 0.1761, 0, 0.9526], ["Au", "4i", 0.3215, 0, 0.7237], ["Au", "4i", 0.448, 0, 0.2674], ["In", "2a", 0, 0, 0], ["Ga", "4i", 0.2957, 0, 0.3293]], "relaxed_in": "r²SCAN", "starting_structure": "a calculated one from the Alexandria database"}, "ground_state": {"method": "r²SCAN", "program": "our DFT code", "energy_above_hull_meV_per_atom": 29, "magnetic_order": "none"}, "notes_on_the_results": {"notes": ["Within 1.5 eV of the Fermi level the density of states, per eV and atom and averaged over about 0.1 eV, is highest (0.40) at +1.45 eV. Within 1.5 eV of the Fermi level it is lowest (0.23) at +0.15 eV."]}, "run_times": {"this_property": ["Our DFT code, r²SCAN single point with density of states (11 atoms, 600 k-points, 3,240-point k-mesh for the density of states): 98 s on 16 vCPUs (AMD EPYC)."]}}